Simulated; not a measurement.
{"formula": "Li2AgPuBr8", "space_group": "P-1", "property": "effective masses", "method": {"name": "r²SCAN+rVV10 without spin–orbit coupling or phonons, as the bare bands' conductivity masses, averaged over each edge's carriers at 300 K", "program": "The DFT code and BoltzTraP2 26.3.1", "known_error": "We have no test on magnets or on f bands, whose masses depend strongly on the functional."}, "notes": ["A carrier's mass is the harmonic mean over directions.", "The distance to the next band is the least at one k-point, among the states within 0.1 eV of the edge.", "The moments are held in their order, which a real crystal may have lost at 300 K. Another order, even of nearly the same energy, can halve or double a heavy mass.", "In reality an actinide's 5f bands are much changed by spin–orbit coupling and by correlation, which are left out, so the figures for any edge that is made of them are only a rough guide.", "The remaining notes are on the crystal's structure and ground state.", "A partly filled 5f shell has several states in r²SCAN, and a calculation can end in one that is up to 0.1 eV per atom above the lowest, with another gap and another ranking of the magnetic orders.", "r²SCAN puts the filled 5f levels of plutonium too high and the empty ones too low, so the real gap may be much wider than r²SCAN's, as it was by 1.5 to 2 eV in our tests of three dioxides.", "r²SCAN+rVV10 can choose the wrong magnetic order, or give one to a crystal that really has none."], "caution": "Some of these results are doubtful; see the notes after them.", "structure": {"cell": {"a": 6.448, "b": 6.804, "c": 7.919, "alpha": 88.14, "beta": 88.66, "gamma": 81.02}, "sites": [["Li", "2i", 0.4643, 0.4616, 0.2464], ["Ag", "1a", 0, 0, 0], ["Pu", "1b", 0, 0, 0.5], ["Br", "2i", 0.208, 0.1608, 0.7555], ["Br", "2i", 0.2577, 0.1585, 0.2718], ["Br", "2i", 0.257, 0.6385, 0.5109], ["Br", "2i", 0.2897, 0.6771, 0.0015]], "relaxed_in": "r²SCAN+rVV10", "starting_structure": "a calculated one from the Alexandria database"}, "values": {"electron_mass_mₑ": 1.3, "electron_masses_by_direction_mₑ": {"at 2° from [1−10]": 0.46, "at 20° from the normal to the ab plane": 5.8, "at 17° from [111]": 38}, "electron_density_of_states_mass_mₑ": 4.2, "effective_density_of_conduction_states_at_300_K_per_cm3": 2.1e+20, "distance_to_the_next_conduction_band_of_its_spin_eV": 0.02, "hole_mass_mₑ": 0.48, "hole_masses_by_direction_mₑ": {"along [1−10]": 0.16, "at 8° from the normal to the ab plane": 6.1, "at 8° from [110]": 41}, "hole_density_of_states_mass_mₑ": 3.0, "effective_density_of_valence_states_at_300_K_per_cm3": 1.3e+20, "distance_to_the_next_valence_band_of_its_spin_eV": 0.42}, "ground_state": {"method": "r²SCAN+rVV10", "program": "dft", "energy_above_hull_meV_per_atom": 54, "magnetic_order": "antiferromagnetic"}, "notes_on_the_results": {"notes": ["The gap of these bands, 0.23 eV, is well under HSE06's, 0.88, so a light band's mass is probably too light.", "The magnetic cell is twice as large as the crystal's primitive cell. That folds the bands, so the next band can be the same one, brought from another wavevector.", "The interpolation failed our checks on a uniform k-mesh of 90 points, so these masses are from one of 240, with any finer points near the band edges.", "The remaining notes are on the crystal's structure and ground state.", "The ground state's moments on plutonium are the spins alone, without the orbital moments that spin–orbit coupling brings. The real moments on plutonium, and their order, may be quite different, or they may vanish."]}, "run_times": {"this_property": ["r²SCAN+rVV10 single point with band energies, 18 runs (24 atoms, 140 k-points, spin-polarised): from 3.4 min (bands at 46 k-points) to 13 min (bands at 262 k-points) on 16 vCPUs (Intel Xeon), summing to 2.2 h.", "BoltzTraP2, band interpolation and Boltzmann transport (24 atoms, 8 bands, 643 irreducible k-points): 21 s on 4 vCPUs (AMD EPYC).", "BoltzTraP2, band interpolation and Boltzmann transport (24 atoms, 8 bands, 1,945 irreducible k-points): 98 s on 32 vCPUs (AMD EPYC).", "Together these used 36 vCPU-hours."]}}